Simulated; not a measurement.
{"formula": "K2Ac2RhO7", "space_group": "R-3c", "property": "electric field gradients and quadrupole couplings", "method": {"name": "r²SCAN", "program": "dft", "known_error": "In our tests on 74 crystals, none a known magnet or with a U, 83 quadrupole couplings lay typically 10% from the measured ones, but small ones can be far off, and in four salts with nearly degenerate d orbitals Fe's Mössbauer splittings were mostly 1.6 to 3 times too large."}, "notes": ["The gradients are for atoms at rest. Vzz is the tensor's principal value of largest size. A coupling is the size of eQVzz/h, for the isotope's tabulated quadrupole moment Q (Stone, IAEA, INDC(NDS)-0833, 2021). A site's number counts its element's sites in the structure's order.", "We haven't compared a gradient at Ac with measurement, so the known error doesn't cover it.", "The gradients are those of the magnetic state, whose order, uneven filling of the orbitals or slight distortion can give a site a gradient or an asymmetry that the structure's symmetry forbids. Where it makes a site's atoms differ, the largest is given. An NQR line leaves out the hyperfine field of that order, which would split it.", "The values leave out spin–orbit coupling.", "The remaining notes are on the crystal's structure and ground state.", "The magnetic orders were compared without spin–orbit coupling, which is strong on Rh, and can change which is lowest.", "r²SCAN can choose the wrong magnetic order, or give one to a crystal that really has none."], "caution": "The crystal's structure or ground state is in some doubt; see the notes after the results.", "values": {"sites": {"K": {"Vzz_1e21_V_per_m2": -3.96, "asymmetry": 0.01, "Vzz_axis": "along c", "isotope": "39K", "quadrupole_coupling_size_MHz": 5.77, "highest_NQR_line_MHz": 2.89}, "Rh": {"Vzz_1e21_V_per_m2": -1.1, "asymmetry": 0.16}, "Ac": {"Vzz_1e21_V_per_m2": -33.8, "asymmetry": 0.05}, "O1": {"Vzz_1e21_V_per_m2": -4.11, "asymmetry": 0.03, "isotope": "17O", "quadrupole_coupling_size_MHz": 2.54, "highest_NQR_line_MHz": 0.763}, "O2": {"Vzz_1e21_V_per_m2": 6.69, "asymmetry": 0.07, "isotope": "17O", "quadrupole_coupling_size_MHz": 4.14, "highest_NQR_line_MHz": 1.24}}}, "structure": {"cell": {"a": 5.709, "c": 39.757}, "sites": [["K", "12c", 0, 0, 0.0861], ["Rh", "6b", 0, 0, 0], ["Ac", "12c", 0, 0, 0.1914], ["O", "6a", 0, 0, 0.25], ["O", "36f", 0.0136, 0.4699, 0.194]], "relaxed_in": "r²SCAN", "starting_structure": "a guess, made by putting other elements into another crystal's structure, and relaxing or resizing it with learned potentials"}, "ground_state": {"method": "r²SCAN", "program": "dft", "energy_above_hull_meV_per_atom": 0, "magnetic_order": "antiferromagnetic"}, "notes_on_the_results": {"notes": ["The remaining notes are on the crystal's structure and ground state.", "Without a U, the gap in r²SCAN of a compound with moments on an open d shell can be several times too narrow."]}, "run_times": {"this_property": ["r²SCAN single point with electric field gradients (48 atoms, 72 k-points, spin-polarised): 2.7 min on 16 vCPUs (Intel Xeon)."]}}